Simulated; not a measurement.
{"material": "amorphous SiO₂/largely crystalline HfO₂ with an oxide layer of 75% Ge and 25% B", "family": "dipole layers between amorphous silica and largely crystalline hafnia", "design": {"dopant": "Ge", "codopant": "B", "share": 25}, "added_cations_1e14_per_cm2": {"B": 1.81, "Ge": 5.44}, "method": "Learned potentials made this structure. NEP89 quenched the two films, and PET-MAD relaxed them, and then, with every mass set to 25 u, melted the middle of the stack at 5000 K, held it at 3200 K for 4.5 ps, cooled it to 1400 K in 9 ps and then to 100 K, and relaxed it. r²SCAN at 500 eV (PAW, Γ point, dipole correction) then relaxed it for up to 12 steps, towards 0.12 eV/Å. Atoms tagged 0 stayed where the potentials put them, and those tagged 2 moved as one body. The undoped stacks' and crystalline oxides' values were calculated beforehand in the DFT code, with the same PAW files. A threshold shift is the vacuum step of a blank, which is the same stack with a layer of HfO₂, less this stack's.", "check_against_measurements": "This method missed its check: for six elements, differences between mean shifts were 0.32 V off, where 0.25 was allowed and predicting no change gives 0.44. That supports a large change's direction, and not its size. The other quantities are unchecked. No measured shift was compared for B. No measured shift was compared for Ge.", "limits": "There is no silicon channel, gate metal or fixed charge, and the layer was put at the interface by hand. The potentials have no explicit long-range electrostatics. PET-MAD's energies favour large dipoles more than r²SCAN's do, so it probably exaggerates differences between layers. The slab's free faces can set its gap. The melt's height is fixed by an assumed volume for each oxide, which the added thickness mostly repeats.", "note": "This is one small glass. Its step scatters from glass to glass by 0.6 to 1.2 V, depending on the layer, so only the mean of many is a prediction. A state's shares are as the DFT code divides it among the atoms, and another division would give other shares.", "zero_of_the_shifts": "The blank only adds HfO₂ to HfO₂, which should shift nothing, yet its vacuum step lies 0.26 ± 0.05 V from that of the stack with no layer, for an unknown cause. So the zero of these shifts is unsure by about that much, and those from the blank were mostly more negative than the measured ones. This layer's mean shift is negative from the blank and positive from the stack with no layer, so the calculation doesn't show which way it moves a threshold.", "threshold_shift_of_all_cells_V": {"mean": -0.161, "standard_error": 0.087, "cells": 124, "mean_from_the_stack_with_no_layer": 0.099}, "left_out_of_the_mean_because": "the gap was under 0.2 eV", "r2SCAN": {"vacuum_step_hafnia_less_silica_eV": -2.57, "slab_gap_eV": 0.022, "highest_filled_state_shares": {"O": 0.94, "Si": 0.05, "Hf": 0.0, "Ge": 0.02, "B": 0.0}, "lowest_empty_state_shares": {"O": 0.5, "Si": 0.0, "Hf": 0.02, "Ge": 0.48, "B": 0.0}, "threshold_shift_V": 1.516, "largest_force_left_eV_per_angstrom": 0.057, "dopants": {"B": {"effective_coordination_number": 3.0, "oxygen_bond_angstrom": 1.372, "share_of_its_oxygens_on_Si": 0.83, "share_of_its_oxygens_on_Hf": 0.0}, "Ge": {"effective_coordination_number": 3.75, "oxygen_bond_angstrom": 1.757, "share_of_its_oxygens_on_Si": 0.35, "share_of_its_oxygens_on_Hf": 0.5}}, "Si_O_Si_bridges": 41, "oxygens_on_one_Si": 14, "O_O_bonds": 0}, "structure_from_the_learned_potentials": {"cell_angstrom": [10.5, 10.5, 29.0], "elements": "O Si O O O Si Si Si Si O O Si O O Si O O Si O O O Si O O O O O Si Si Si O O O O O Si O Si O Si O O O Si Si O O O Si Si O O Si O Si O O O O O O Si O O Si O O O O O O Si Hf O O Hf O Hf O Hf O O Hf O Hf O O O O O Hf Hf Hf O O Hf O O O Hf O Hf O Hf O O O O Hf Hf Hf Hf O Hf O O O Hf O O O O O Hf O Hf O O O O Hf O O O O Hf O O O O O Hf O O Ge O O B O Ge O Ge O O Ge O O Ge O Ge B O O O O O O", "tags": "00010110100001111010110111100011010001011100000110011110100001100101011122221121112222111111222122112222111122111222211221212211111221112122221111111111111111111111111", "positions_angstrom": [[9.705, 2.914, 5.292], [5.353, 4.503, 6.703], [2.316, 9.972, 5.817], [6.504, 3.854, 10.694], [0.91, 6.389, 7.633], [9.163, 9.076, 11.051], [5.322, 3.982, 11.791], [0.956, 6.766, 6.034], [0.795, 6.771, 11.358], [6.154, 0.969, 7.898], [7.594, 1.298, 5.73], [10.492, 2.656, 8.442], [0.578, 3.699, 7.347], [5.874, 8.96, 8.745], [3.908, 3.792, 9.25], [1.716, 7.186, 10.097], [1.956, 10.208, 10.431], [9.18, 1.547, 6.069], [5.425, 0.395, 10.397], [6.654, 5.392, 6.324], [1.087, 3.087, 12.036], [2.223, 10.367, 12.024], [1.204, 1.643, 8.82], [1.131, 0.691, 12.95], [8.327, 9.448, 12.421], [4.009, 4.078, 10.871], [0.213, 5.346, 10.919], [7.882, 5.614, 7.329], [3.874, 9.891, 6.354], [2.011, 6.292, 8.818], [10.25, 7.971, 11.577], [6.329, 6.494, 9.832], [5.508, 2.968, 6.186], [1.697, 6.476, 12.652], [10.183, 0.298, 5.719], [0.75, 9.684, 6.282], [4.953, 0.424, 5.651], [6.933, 7.863, 9.107], [9.308, 1.839, 7.667], [2.603, 7.54, 13.466], [9.964, 10.274, 10.228], [1.933, 7.675, 14.904], [0.666, 5.363, 5.21], [6.073, 1.426, 6.333], [3.725, 6.947, 6.516], [9.153, 5.271, 6.484], [5.13, 4.514, 8.324], [2.491, 4.681, 9.026], [10.368, 3.818, 11.279], [10.303, 4.247, 6.026], [4.221, 5.457, 6.058], [9.939, 3.188, 9.863], [0.833, 0.075, 9.31], [5.493, 2.578, 12.606], [7.203, 5.14, 10.033], [3.804, 10.355, 7.918], [9.181, 3.768, 12.395], [2.442, 7.147, 5.58], [4.506, 8.368, 6.279], [0.769, 9.697, 7.916], [0.193, 8.203, 5.816], [6.956, 9.076, 13.242], [7.173, 9.073, 14.866], [7.91, 7.113, 7.98], [4.909, 0.551, 8.867], [2.506, 8.928, 12.646], [7.689, 4.542, 8.55], [4.083, 2.179, 9.03], [3.37, 6.848, 8.112], [3.455, 0.864, 12.223], [8.105, 8.45, 10.069], [1.445, 2.241, 13.359], [0.933, 6.568, 23.351], [0.925, 2.566, 21.783], [0.933, 5.091, 21.967], [4.431, 1.314, 23.364], [6.228, 3.763, 20.086], [9.764, 10.37, 18.265], [2.683, 5.418, 23.783], [0.979, 2.388, 19.547], [8.966, 7.074, 15.738], [0.996, 3.958, 18.296], [6.181, 3.978, 22.257], [6.183, 0.166, 23.79], [0.93, 1.311, 23.363], [7.929, 10.345, 21.969], [0.048, 1.672, 17.566], [2.74, 3.628, 20.108], [2.884, 2.765, 13.958], [6.705, 5.171, 16.169], [6.424, 4.961, 18.169], [2.658, 5.137, 18.246], [7.932, 6.567, 23.354], [4.428, 7.815, 21.776], [0.931, 10.346, 21.962], [9.742, 5.024, 18.458], [2.68, 2.608, 23.738], [7.926, 2.568, 21.778], [9.547, 9.813, 16.306], [6.214, 10.359, 18.642], [6.184, 7.857, 23.731], [7.93, 1.316, 23.362], [4.432, 10.342, 21.974], [2.681, 3.976, 22.262], [9.711, 3.728, 20.122], [8.1, 6.204, 18.153], [9.543, 4.448, 16.276], [7.936, 0.862, 18.215], [6.181, 9.229, 22.259], [9.68, 9.232, 22.248], [4.531, 2.596, 19.602], [2.057, 8.103, 16.771], [0.874, 9.053, 18.185], [4.432, 6.562, 23.358], [2.675, 7.86, 23.728], [9.674, 2.612, 23.74], [7.927, 7.817, 21.769], [0.931, 7.657, 19.695], [2.604, 8.903, 20.225], [9.682, 5.422, 23.781], [4.43, 5.091, 21.968], [4.947, 1.352, 17.896], [9.682, 7.863, 23.718], [4.225, 7.811, 19.562], [4.428, 2.564, 21.778], [2.68, 9.228, 22.254], [9.848, 1.185, 19.939], [5.945, 6.572, 19.359], [0.914, 6.487, 17.908], [6.276, 8.967, 20.14], [7.906, 7.582, 19.602], [9.682, 0.168, 23.779], [6.182, 5.416, 23.782], [9.499, 9.0, 19.97], [2.737, 9.939, 16.454], [8.039, 2.289, 19.713], [2.677, 0.166, 23.782], [2.655, 6.398, 19.889], [7.931, 5.095, 21.966], [0.934, 7.817, 21.765], [6.178, 2.608, 23.732], [9.679, 3.98, 22.262], [4.505, 4.183, 18.228], [6.195, 1.249, 20.079], [5.157, 0.963, 12.014], [5.485, 5.34, 12.676], [8.022, 3.664, 18.251], [5.334, 6.678, 12.992], [6.344, 7.604, 12.833], [9.574, 2.374, 16.025], [2.546, 4.791, 16.175], [8.31, 8.638, 16.106], [0.68, 2.646, 14.841], [9.736, 6.458, 19.955], [3.321, 0.573, 17.624], [2.674, 1.185, 19.215], [8.154, 5.596, 11.324], [8.282, 5.459, 15.479], [3.527, 7.068, 17.649], [2.365, 3.204, 15.59], [8.452, 4.938, 12.497], [7.604, 8.795, 17.816], [4.146, 7.089, 13.531], [5.91, 10.292, 13.037], [8.16, 5.434, 13.724], [2.774, 2.124, 16.842], [4.4, 9.485, 18.379]]}, "structure_after_r2SCAN": {"cell_angstrom": [10.5, 10.5, 29.0], "elements": "O Si O O O Si Si Si Si O O Si O O Si O O Si O O O Si O O O O O Si Si Si O O O O O Si O Si O Si O O O Si Si O O O Si Si O O Si O Si O O O O O O Si O O Si O O O O O O Si Hf O O Hf O Hf O Hf O O Hf O Hf O O O O O Hf Hf Hf O O Hf O O O Hf O Hf O Hf O O O O Hf Hf Hf Hf O Hf O O O Hf O O O O O Hf O Hf O O O O Hf O O O O Hf O O O O O Hf O O Ge O O B O Ge O Ge O O Ge O O Ge O Ge B O O O O O O", "tags": "00010110100001111010110111100011010001011100000110011110100001100101011122221121112222111111222122112222111122111222211221212211111221112122221111111111111111111111111", "positions_angstrom": [[9.705, 2.914, 5.292], [5.353, 4.503, 6.703], [2.316, 9.972, 5.817], [6.595, 3.838, 10.708], [0.91, 6.389, 7.633], [9.157, 9.124, 11.014], [5.414, 3.956, 11.796], [0.956, 6.766, 6.034], [0.821, 6.854, 11.296], [6.154, 0.969, 7.898], [7.594, 1.298, 5.73], [10.492, 2.656, 8.442], [0.578, 3.699, 7.347], [5.861, 8.893, 8.718], [3.93, 3.791, 9.268], [1.734, 7.276, 10.044], [1.96, 10.204, 10.395], [9.18, 1.547, 6.069], [5.482, 0.305, 10.372], [6.654, 5.392, 6.324], [1.267, 3.126, 11.843], [2.319, 10.414, 11.945], [1.204, 1.643, 8.82], [1.283, 0.766, 12.93], [8.324, 9.514, 12.384], [4.093, 4.069, 10.894], [0.308, 5.402, 10.853], [7.882, 5.614, 7.329], [3.874, 9.891, 6.354], [2.011, 6.292, 8.818], [10.229, 8.005, 11.537], [6.346, 6.475, 9.863], [5.508, 2.968, 6.186], [1.722, 6.585, 12.598], [10.183, 0.298, 5.719], [0.75, 9.684, 6.282], [4.953, 0.424, 5.651], [6.95, 7.818, 9.112], [9.308, 1.839, 7.667], [2.71, 7.602, 13.362], [9.961, 10.311, 10.205], [2.054, 7.805, 14.804], [0.666, 5.363, 5.21], [6.073, 1.426, 6.333], [3.725, 6.947, 6.516], [9.153, 5.271, 6.484], [5.13, 4.514, 8.324], [2.507, 4.686, 9.083], [10.49, 3.872, 11.201], [10.303, 4.247, 6.026], [4.221, 5.457, 6.058], [9.942, 3.224, 9.847], [0.831, 0.082, 9.283], [5.633, 2.538, 12.59], [7.242, 5.125, 10.012], [3.804, 10.355, 7.918], [9.373, 3.856, 12.397], [2.442, 7.147, 5.58], [4.506, 8.368, 6.279], [0.769, 9.697, 7.916], [0.193, 8.203, 5.816], [6.971, 9.081, 13.192], [7.254, 9.075, 14.818], [7.91, 7.113, 7.98], [4.909, 0.551, 8.867], [2.717, 9.007, 12.571], [7.689, 4.542, 8.55], [4.107, 2.163, 9.088], [3.37, 6.848, 8.112], [3.504, 0.995, 12.068], [8.06, 8.511, 10.059], [1.724, 2.32, 13.142], [1.258, 6.788, 23.153], [1.249, 2.785, 21.584], [1.258, 5.311, 21.769], [4.756, 1.534, 23.165], [6.566, 3.964, 19.864], [9.972, 10.491, 18.008], [3.007, 5.637, 23.585], [1.332, 2.622, 19.446], [9.244, 7.206, 15.58], [1.287, 4.102, 18.069], [6.505, 4.197, 22.059], [6.508, 0.385, 23.591], [1.254, 1.53, 23.164], [8.254, 10.564, 21.77], [0.218, 1.855, 17.136], [3.061, 3.852, 19.906], [3.148, 2.932, 13.714], [6.956, 5.313, 16.021], [6.734, 5.161, 18.044], [2.964, 5.332, 18.075], [8.256, 6.786, 23.155], [4.752, 8.034, 21.577], [1.256, 10.566, 21.763], [10.08, 5.276, 18.354], [3.004, 2.827, 23.539], [8.251, 2.787, 21.579], [9.777, 10.006, 16.007], [6.52, 10.582, 18.459], [6.508, 8.076, 23.532], [8.255, 1.535, 23.163], [4.757, 10.562, 21.776], [3.006, 4.195, 22.063], [10.048, 3.928, 19.946], [8.423, 6.401, 17.985], [9.806, 4.582, 15.98], [8.215, 1.097, 18.009], [6.505, 9.448, 22.06], [10.005, 9.451, 22.049], [4.852, 2.802, 19.408], [2.39, 8.329, 16.598], [1.142, 9.262, 17.945], [4.756, 6.781, 23.16], [2.999, 8.079, 23.53], [9.998, 2.831, 23.541], [8.251, 8.036, 21.57], [1.257, 7.89, 19.508], [2.91, 9.119, 19.995], [10.007, 5.642, 23.583], [4.755, 5.31, 21.77], [5.259, 1.582, 17.687], [10.006, 8.082, 23.52], [4.538, 8.021, 19.372], [4.752, 2.783, 21.58], [3.004, 9.448, 22.055], [10.22, 1.389, 19.58], [6.267, 6.783, 19.192], [1.216, 6.663, 17.753], [6.598, 9.182, 19.931], [8.216, 7.79, 19.442], [10.007, 0.387, 23.581], [6.506, 5.635, 23.583], [9.805, 9.218, 19.756], [3.095, 10.134, 16.216], [8.36, 2.506, 19.505], [3.001, 0.385, 23.584], [2.969, 6.599, 19.702], [8.255, 5.314, 21.768], [1.258, 8.036, 21.566], [6.503, 2.828, 23.534], [10.004, 4.199, 22.064], [4.811, 4.384, 18.042], [6.497, 1.464, 19.881], [5.231, 0.955, 11.96], [5.611, 5.296, 12.705], [8.379, 3.885, 18.06], [5.418, 6.642, 12.956], [6.41, 7.593, 12.807], [10.161, 2.82, 15.828], [2.892, 5.01, 15.959], [8.574, 8.787, 15.898], [0.97, 2.88, 14.605], [10.062, 6.669, 19.814], [3.662, 0.764, 17.402], [2.96, 1.417, 18.958], [8.285, 5.59, 11.201], [8.467, 5.659, 15.276], [3.84, 7.263, 17.475], [2.828, 3.436, 15.356], [8.616, 5.01, 12.387], [8.022, 9.026, 17.66], [4.204, 7.033, 13.45], [5.866, 10.254, 13.037], [8.32, 5.619, 13.563], [3.05, 2.276, 16.559], [4.707, 9.708, 18.178]]}, "run_times": ["melt and quench of 2 cells with the learned potential PET-MAD, 64 runs (167 atoms): 2,628 to 5,734 s each on 4 vCPUs (AMD EPYC, Intel Xeon).", "r²SCAN relaxation, 127 runs (167 atoms): 89 to 947 s each on 16 vCPUs (AMD EPYC, Intel Xeon).", "HSE06 single point, 4 runs (167 atoms): 550 to 1,149 s each on 16 vCPUs (AMD EPYC, Intel Xeon)."]}